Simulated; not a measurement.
{"material": "amorphous Zn₅₆Hf₂₄Zr₁₁In₉ oxide", "nominal_atomic_percent": {"Hf": 10.02, "In": 3.76, "O": 58.25, "Zn": 23.38, "Zr": 4.59}, "how_its_cells_were_made": "The learned potential PET-MAD-S 1.6 cooled 6 melts of about 101 atoms (starting temperature 3900 to 4500 K) at 86 to 98 K/ps, with its pressure corrected to DFT's, to 45% of their starting temperature, and then to 300 K in a few ps. VASP, in r²SCAN+rVV10 without spin, then relaxed each glass's atoms and volume at 0 K. Springs kept the hot anions from pairing. So fast a quench leaves more disorder than a real glass has, and the composition may really crystallise or unmix.", "cell": "Number 4 of 6. One cell's values scatter about the glass's.", "atoms_in_the_cell": {"Hf": 10, "In": 4, "O": 57, "Zn": 23, "Zr": 4}, "structure": {"method": "A learned potential's quench, last relaxed in r²SCAN+rVV10 by our DFT code.", "cubic_cell_side_angstrom": 10.708, "positions_angstrom": {"Hf": [[6.65, 4.53, 6.95], [7.72, 4.16, 3.72], [6.8, 9.15, 9.85], [8.47, 7.44, 7.72], [10.24, 4.81, 5.83], [0.61, 10.36, 4.26], [1.36, 2.11, 6.41], [8.89, 1.77, 6.67], [7.59, 6.12, 0.52], [2.01, 0.09, 0.79]], "In": [[7.26, 1.73, 1.55], [8.04, 9.18, 2.24], [2.86, 5.36, 1.84], [1.57, 7.4, 9.52]], "O": [[3.54, 1.31, 1.44], [9.1, 0.81, 8.47], [1.25, 5.57, 8.64], [8.49, 3.44, 5.51], [0.16, 3.18, 9.88], [7.09, 8.25, 4.06], [7.79, 0.51, 5.56], [6.33, 4.97, 5.04], [8.61, 9.91, 0.26], [7.18, 5.57, 2.44], [9.55, 9.88, 3.54], [7.61, 9.26, 8.02], [9.51, 8.47, 6.25], [6.33, 2.6, 3.49], [0.78, 6.37, 5.96], [6.58, 8.12, 1.06], [6.64, 0.08, 2.65], [1.39, 1.48, 4.4], [1.04, 9.03, 0.15], [5.17, 2.38, 9.03], [6.22, 0.3, 10.36], [5.66, 2.62, 6.23], [10.4, 8.22, 8.59], [5.27, 9.91, 5.89], [8.82, 2.86, 2.52], [7.27, 4.78, 9.64], [1.82, 9.05, 5.24], [3.73, 9.3, 1.2], [5.03, 4.99, 8.04], [8.48, 2.33, 10.58], [0.33, 1.21, 0.93], [8.13, 7.41, 9.72], [5.12, 8.25, 9.18], [2.59, 8.23, 7.88], [5.48, 5.96, 0.39], [2.52, 3.32, 7.62], [7.75, 2.95, 7.93], [3.58, 4.01, 3.36], [9.37, 4.93, 0.35], [1.08, 4.09, 2.1], [4.13, 6.71, 3.19], [2.9, 0.76, 6.82], [9.48, 5.31, 4.06], [3.62, 6.31, 6.01], [2.79, 0.41, 9.67], [2.72, 6.88, 0.44], [8.89, 5.39, 7.44], [6.67, 6.83, 6.93], [5.77, 3.0, 0.86], [9.18, 7.41, 1.55], [1.24, 3.85, 5.32], [1.44, 6.79, 2.98], [10.61, 0.56, 6.26], [10.41, 3.11, 7.22], [1.62, 9.99, 2.66], [4.2, 0.67, 3.99], [3.27, 4.15, 0.06]], "Zn": [[4.58, 7.0, 7.74], [1.85, 3.13, 3.58], [7.04, 1.66, 9.23], [4.49, 5.28, 4.56], [10.29, 6.47, 2.77], [2.37, 7.1, 4.66], [5.97, 7.1, 2.87], [4.69, 10.44, 2.35], [4.56, 2.68, 2.41], [9.72, 9.9, 7.73], [3.44, 10.17, 5.35], [4.16, 2.28, 7.42], [4.53, 7.71, 0.3], [9.66, 0.73, 10.34], [3.01, 10.02, 8.19], [6.1, 8.26, 5.76], [4.45, 1.21, 10.4], [2.3, 5.26, 7.0], [1.9, 3.91, 9.46], [0.87, 8.1, 6.78], [8.37, 9.43, 5.04], [2.15, 8.22, 1.88], [9.89, 8.44, 10.7]], "Zr": [[5.15, 4.26, 10.06], [9.17, 4.01, 9.15], [5.93, 1.12, 4.9], [10.32, 3.2, 1.16]]}}, "density": {"method": "The volume that VASP's r²SCAN+rVV10 gave after the learned potential's quench.", "known_error": "It was 4% from the measured density (root mean square) in 45 oxide glasses and dense films.", "g_per_cm3": 6.8}, "thermal_conductivity": {"method": "Calculated by the harmonic theory of Allen and Feldman, in r²SCAN+rVV10 without spin, by our plane-wave PAW DFT code. That relaxed the cell's atoms again at its volume, to 0.003 eV/Å, and found its force constants by perturbation theory, at 500 eV and Γ. They were interpolated to 4×4×4 wavevectors, with the long-ranged forces of the Born charges. A mode's diffusivity sums its couplings to the others by the heat flux, and we gave that sum's delta function a Gaussian's standard deviation of 0.98 meV, which is four spacings of the lower half of the modes. The modes have Bose–Einstein statistics, and the structure is frozen at every temperature. Anharmonicity, the long free paths of sound waves, any electrons' heat and a film's interfaces are left out.", "known_error": "It usually reads low, and it failed its check on films. For about 55 bulk oxide glasses at room temperature, it gave a median 0.8 of the measured value, and 0.65 to 1.1 for eight in ten. About a quarter of those were measured as diffusivities, which we multiplied by our own heat capacities. For 19 oxide and nitride films the median was 0.8 too, but that range was 0.5 to 1.6, and it predicted the changes between one laboratory's films no better than assuming none. In–Zn and In–Ga–Zn oxides read 0.45 to 0.75, and no oxide of Hf or Zr could be checked. Other temperatures are nearly unchecked, and the cold values can be much lower still, as Si₃N₄'s was at 100 K.", "at_300_k_w_per_m_k": 0.787, "along_x_y_and_z_at_300_k_w_per_m_k": [0.767, 0.794, 0.801], "by_temperature_w_per_m_k": {"100 K": 0.429, "150 K": 0.57, "200 K": 0.67, "250 K": 0.739, "300 K": 0.787, "400 K": 0.846, "500 K": 0.878, "600 K": 0.896}}, "dielectric_response": {"method": "Perturbation theory in r²SCAN+rVV10 by our DFT code, on a shifted 2×2×2 mesh, with the ions' part from the harmonic modes at Γ. One soft mode can dominate that part in a cell.", "known_error": "These weren't themselves checked against measurements. In 356 oxide cells both constants were a median 2% above those of a method in VASP, whose static constant erred by about 25% against measured oxides. That one was 1.6 to 1.8 times too high for five of nine films with much La or Zr, and only 0.4 to 0.6 of the four highest measured constants, those of Nb₂O₅, SrTa₂O₆, LaLuO₃ and a bismuth borate.", "electronic_dielectric_constant": 4.22, "static_dielectric_constant": 17.4, "mean_born_charges_e": {"Hf": 4.86, "In": 3.28, "O": -2.3, "Zn": 2.15, "Zr": 4.92}}, "run_times": ["r²SCAN+rVV10 relaxation, perturbation theory with a field and Allen–Feldman sums in our DFT code (98 atoms): 743 s on 16 vCPUs (AMD EPYC)."]}